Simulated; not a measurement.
{"formula": "K5LiO2S", "space_group": "P4/mmm", "property": "refractive index and optical absorption", "method": {"name": "r²SCAN+rVV10 by independent particles, moved to HSE06's gap, without excitons, local fields, phonons or spin–orbit coupling", "program": "dft", "known_error": "In our tests on 54 crystals with direct gaps over 1.2 eV, it missed the refractive index measured below the gap by 3% on average, while Abbe numbers were about a quarter too high, and absorption near the edge was often only half the measured."}, "notes": ["The onsets share the error of HSE06's gap. In our tests on 150 semiconductors to which it gave 1 to 4 eV, HSE06 missed the measured gap by 0.3 eV on average, and was up to about 1 eV too narrow in ionic ones.", "The remaining notes are on the crystal's structure and ground state.", "The gap in r²SCAN+rVV10 is typically 20 to 30% too narrow, by our tests."], "values": {"refractive_index_at_long_wavelengths": 1.68, "electronic_permittivity": 2.82, "refractive_index_at_589_nm": 1.75, "refractive_index_at_589_nm_by_polarisation": {"across c": 1.76, "along c": 1.74}, "birefringence_at_long_wavelengths": 0.011, "birefringence_at_589_nm": 0.016, "abbe_number": null, "onset_of_direct_absorption_at_1_per_μm_eV": 2.81, "onset_above_band_gap_eV": 0.29, "onset_of_direct_absorption_at_10_per_μm_eV": 3.36, "direct_absorption_at_589_nm_per_μm": 0, "efficiency_of_an_ideal_solar_cell_0.5_μm_thick_by_direct_absorption_percent": 6.2}, "structure": {"cell": {"a": 5.103, "c": 8.929}, "sites": [["K", "1a", 0, 0, 0], ["K", "4i", 0, 0.5, 0.2403], ["Li", "1b", 0, 0, 0.5], ["O", "2g", 0, 0, 0.3024], ["S", "1c", 0.5, 0.5, 0]], "relaxed_in": "r²SCAN+rVV10", "starting_structure": "a calculated one, made by putting other elements into a structure from the Materials Project or the Crystallography Open Database and relaxing it with the learned potential PET-OMat"}, "ground_state": {"method": "r²SCAN+rVV10", "program": "dft", "energy_above_hull_meV_per_atom": 39, "magnetic_order": "none"}, "notes_on_the_results": {"notes": ["Every transition is moved up by 1.01 eV, which makes the least direct gap 2.54 eV, as in HSE06. That is also its band gap, to within 0.02 eV.", "The transition across r²SCAN+rVV10's least direct gap, at Γ, is forbidden or nearly so: its Kane energy 2|p|²/m is under 0.01 eV. No transition at that point up to 3.0 eV higher has a mean Kane energy of 1 eV.", "Some polarisation reaches 1 per μm at 2.80 eV, and at 3.10 eV all of them do, a spread of 0.30 eV. By axis, it is first reached at 2.80 eV across c and 3.10 eV along c.", "Up to 10 eV, the mean ε₂, smoothed by 0.1 eV, has peaks of 1.7 at 4.1 eV, 2.6 at 6.4 eV, 3.1 at 7.2 eV and 3.1 at 7.7 eV.", "The mean index rises by 0.0826 from 656 to 486 nm, for an Abbe number of 9.1, which doesn't count, since the crystal absorbs at or near those wavelengths.", "Sunlight (AM1.5G) offers 5.9 mA/cm² above the band gap of 2.52 eV, of which a film 500 nm thick on a mirror, with no reflection at its front, absorbs 3.1. With only the radiative loss of a perfect absorber with that gap, a film's efficiency would be 6.2%."]}, "run_times": {"this_property": ["HSE06 single point with band energies (9 atoms, 75 k-points, bands at 4 k-points): 17 s on 16 vCPUs (Intel Xeon).", "r²SCAN+rVV10 single point with independent-particle optics (9 atoms, 64 k-points, 76 bands, k·p interpolation between the k-points): 48 s on 4 vCPUs (Intel Xeon).", "r²SCAN+rVV10 single point with independent-particle optics (9 atoms, 64 k-points, 1 k-point for the optics, 17 empty bands): 21 s on 4 vCPUs (Intel Xeon).", "Together these used 9.1 vCPU-minutes."]}}